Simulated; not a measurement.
{"material": "amorphous SiO₂/largely crystalline HfO₂ with an oxide layer of 75% Ti and 25% Li", "family": "dipole layers between amorphous silica and largely crystalline hafnia", "design": {"dopant": "Li", "codopant": "Ti", "share": 75}, "added_cations_1e14_per_cm2": {"Li": 1.81, "Ti": 5.44}, "method": "Learned potentials made this structure. NEP89 quenched the two films, and PET-MAD relaxed them, and then, with every mass set to 25 u, melted the middle of the stack at 5000 K, held it at 3200 K for 4.5 ps, cooled it to 1400 K in 9 ps and then to 100 K, and relaxed it. r²SCAN at 500 eV (PAW, Γ point, dipole correction) then relaxed it for up to 12 steps, towards 0.12 eV/Å. Atoms tagged 0 stayed where the potentials put them, and those tagged 2 moved as one body. The undoped stacks' and crystalline oxides' values were calculated beforehand in the DFT code, with the same PAW files. A threshold shift is the vacuum step of a blank, which is the same stack with a layer of HfO₂, less this stack's.", "check_against_measurements": "This method missed its check: for six elements, differences between mean shifts were 0.32 V off, where 0.25 was allowed and predicting no change gives 0.44. That supports a large change's direction, and not its size. The other quantities are unchecked. No measured shift was compared for Li. Measured with Ti alone, in other stacks: about +0.25 V for 1 nm of its oxide (Maeng et al., Applied Physics Letters 96, 082905, 2010).", "limits": "There is no silicon channel, gate metal or fixed charge, and the layer was put at the interface by hand. The potentials have no explicit long-range electrostatics. PET-MAD's energies favour large dipoles more than r²SCAN's do, so it probably exaggerates differences between layers. The slab's free faces can set its gap. The melt's height is fixed by an assumed volume for each oxide, which the added thickness mostly repeats.", "note": "This is one small glass. Its step scatters from glass to glass by 0.6 to 1.2 V, depending on the layer, so only the mean of many is a prediction. A state's shares are as the DFT code divides it among the atoms, and another division would give other shares.", "zero_of_the_shifts": "The blank only adds HfO₂ to HfO₂, which should shift nothing, yet its vacuum step lies 0.26 ± 0.05 V from that of the stack with no layer, for an unknown cause. So the zero of these shifts is unsure by about that much, and those from the blank were mostly more negative than the measured ones.", "threshold_shift_of_all_cells_V": {"mean": -0.454, "standard_error": 0.077, "cells": 128, "mean_from_the_stack_with_no_layer": -0.189}, "r2SCAN": {"vacuum_step_hafnia_less_silica_eV": -2.027, "slab_gap_eV": 3.283, "highest_filled_state_shares": {"Si": 0.01, "O": 0.93, "Hf": 0.03, "Li": 0.0, "Ti": 0.03}, "lowest_empty_state_shares": {"Si": 0.0, "O": 0.21, "Hf": 0.03, "Li": 0.0, "Ti": 0.76}, "threshold_shift_V": 0.052, "largest_force_left_eV_per_angstrom": 0.037, "dopants": {"Li": {"effective_coordination_number": 3.47, "oxygen_bond_angstrom": 1.971, "share_of_its_oxygens_on_Si": 0.29, "share_of_its_oxygens_on_Hf": 0.43}, "Ti": {"effective_coordination_number": 4.24, "oxygen_bond_angstrom": 1.855, "share_of_its_oxygens_on_Si": 0.43, "share_of_its_oxygens_on_Hf": 0.48}}, "Si_O_Si_bridges": 41, "oxygens_on_one_Si": 14, "O_O_bonds": 0}, "structure_from_the_learned_potentials": {"cell_angstrom": [10.5, 10.5, 29.0], "elements": "Si Si O O O Si O Si Si O O Si O O Si O O O O O O Si O O Si Si Si Si O O O Si O O O O Si O Si O O O O O Si O O O Si O O Si O Si O O Si O O O Si O Si O O O O O Si O Si O O O O Hf O Hf O Hf O O Hf O Hf Hf O O Hf O O O Hf O Hf O Hf O O O Hf O Hf O Hf Hf O Hf O O O O O O O O O O O O Hf O O O O Hf Hf O O Hf O O O Hf Hf Hf O Hf O O Hf O O O O Li Li O O O O O O O Ti O Ti O Ti Ti O Ti O O Ti", "tags": "011011000100011110110110101111011001110111111100100100111010000011000100212111112222122221121212211111221112212111212121221212121222212221112211111111111111111111111", "positions_angstrom": [[5.265, 9.789, 6.392], [7.517, 5.794, 9.422], [3.168, 6.891, 11.569], [4.364, 3.748, 6.797], [8.549, 5.162, 10.513], [1.908, 6.813, 12.572], [2.082, 4.79, 7.448], [4.171, 7.804, 8.406], [0.012, 1.104, 7.119], [3.264, 9.455, 12.067], [4.382, 6.175, 8.125], [0.307, 8.926, 6.128], [2.952, 1.602, 7.602], [9.687, 1.328, 13.39], [9.75, 8.345, 11.472], [9.622, 5.355, 12.994], [6.59, 1.253, 13.462], [5.263, 8.869, 7.77], [8.282, 2.715, 9.596], [10.099, 9.904, 11.673], [6.665, 4.502, 8.918], [4.081, 8.217, 11.45], [1.794, 2.932, 9.33], [0.81, 10.486, 6.231], [0.247, 0.224, 12.904], [8.231, 9.89, 6.364], [9.745, 6.317, 16.264], [6.855, 7.294, 11.872], [2.557, 7.356, 13.958], [1.638, 0.94, 12.459], [0.596, 0.721, 8.617], [5.622, 2.177, 12.55], [10.321, 3.431, 11.381], [3.448, 6.298, 5.756], [4.139, 8.991, 5.466], [8.31, 7.983, 12.17], [3.008, 0.507, 11.712], [5.144, 3.475, 13.4], [2.056, 1.378, 8.935], [1.62, 5.205, 12.678], [9.488, 8.136, 9.906], [0.515, 9.656, 14.112], [6.687, 6.876, 10.296], [3.522, 4.851, 14.908], [9.396, 3.844, 10.095], [3.575, 2.201, 15.048], [1.498, 8.148, 5.336], [10.365, 4.466, 8.924], [0.271, 4.261, 12.702], [6.758, 9.815, 5.706], [2.825, 8.132, 7.547], [6.603, 3.015, 9.604], [8.307, 6.558, 8.217], [2.994, 7.885, 5.939], [4.176, 8.356, 9.873], [2.802, 0.587, 10.1], [4.499, 3.545, 14.872], [8.932, 0.849, 6.756], [7.849, 3.509, 13.924], [9.318, 9.075, 5.438], [3.603, 5.219, 7.017], [0.397, 2.699, 7.009], [4.455, 2.186, 7.404], [5.073, 0.924, 6.567], [4.279, 1.378, 12.111], [0.552, 7.516, 12.007], [5.297, 2.321, 8.803], [10.45, 8.149, 7.546], [1.056, 3.74, 8.117], [5.548, 8.223, 12.139], [9.045, 8.014, 8.375], [8.076, 9.159, 7.797], [1.972, 5.66, 23.604], [0.312, 2.752, 18.45], [8.968, 5.66, 23.6], [8.888, 8.53, 18.449], [3.818, 9.969, 15.026], [3.86, 5.783, 19.598], [1.89, 4.755, 19.829], [7.165, 0.673, 19.481], [8.961, 2.85, 23.66], [1.967, 0.409, 23.61], [0.219, 1.701, 23.238], [0.223, 0.448, 21.654], [8.224, 1.648, 14.612], [8.974, 9.539, 22.14], [8.973, 0.411, 23.612], [0.218, 3.174, 21.852], [3.72, 6.95, 23.236], [8.972, 9.83, 20.032], [8.874, 7.054, 19.847], [5.47, 8.1, 23.663], [7.23, 5.877, 19.519], [5.465, 0.409, 23.596], [1.95, 8.751, 18.31], [7.228, 0.442, 21.654], [1.971, 4.287, 22.133], [9.788, 5.357, 17.619], [3.727, 4.472, 18.118], [0.592, 6.01, 15.435], [5.505, 3.268, 18.101], [5.382, 9.764, 19.959], [8.965, 4.285, 22.134], [7.206, 5.696, 21.654], [0.002, 5.724, 19.551], [3.783, 0.682, 19.522], [9.039, 0.027, 15.723], [5.463, 4.29, 22.137], [1.972, 2.852, 23.661], [8.907, 4.475, 19.976], [1.97, 8.102, 23.662], [1.42, 0.72, 16.126], [2.001, 9.888, 19.995], [3.646, 2.004, 17.748], [7.224, 8.42, 21.851], [0.116, 9.991, 18.043], [5.465, 5.658, 23.615], [9.708, 7.938, 16.588], [3.708, 0.44, 21.649], [6.72, 6.046, 12.88], [5.471, 9.531, 22.133], [5.462, 2.85, 23.661], [0.619, 7.448, 18.889], [3.721, 8.416, 21.843], [5.54, 7.01, 19.718], [3.715, 1.7, 23.23], [8.795, 3.226, 17.982], [3.717, 3.164, 21.835], [5.511, 4.497, 19.969], [7.219, 6.949, 23.238], [0.223, 8.42, 21.841], [0.224, 5.697, 21.649], [7.212, 3.17, 21.842], [0.214, 0.916, 19.557], [0.223, 6.954, 23.232], [1.972, 9.538, 22.135], [3.724, 5.693, 21.652], [5.458, 8.419, 18.223], [8.884, 1.788, 19.563], [3.762, 9.978, 17.836], [7.216, 1.703, 23.232], [8.975, 8.1, 23.664], [4.829, 7.709, 16.384], [5.424, 1.836, 19.675], [9.124, 2.71, 16.139], [0.442, 2.35, 15.689], [6.715, 6.012, 16.507], [3.404, 7.463, 18.674], [1.652, 3.677, 16.579], [2.118, 1.898, 19.734], [7.105, 1.989, 17.848], [5.552, 3.614, 16.08], [8.353, 5.969, 15.489], [6.258, 2.782, 11.163], [2.187, 3.252, 18.328], [7.181, 9.696, 18.103], [1.733, 4.631, 15.071], [1.887, 8.538, 16.323], [8.048, 5.205, 13.798], [0.088, 9.736, 15.878], [7.134, 4.572, 17.962], [3.204, 0.806, 16.119], [7.23, 7.255, 17.919], [0.699, 3.433, 14.043], [3.409, 8.25, 15.329]]}, "structure_after_r2SCAN": {"cell_angstrom": [10.5, 10.5, 29.0], "elements": "Si Si O O O Si O Si Si O O Si O O Si O O O O O O Si O O Si Si Si Si O O O Si O O O O Si O Si O O O O O Si O O O Si O O Si O Si O O Si O O O Si O Si O O O O O Si O Si O O O O Hf O Hf O Hf O O Hf O Hf Hf O O Hf O O O Hf O Hf O Hf O O O Hf O Hf O Hf Hf O Hf O O O O O O O O O O O O Hf O O O O Hf Hf O O Hf O O O Hf Hf Hf O Hf O O Hf O O O O Li Li O O O O O O O Ti O Ti O Ti Ti O Ti O O Ti", "tags": "011011000100011110110110101111011001110111111100100100111010000011000100212111112222122221121212211111221112212111212121221212121222212221112211111111111111111111111", "positions_angstrom": [[5.265, 9.789, 6.392], [7.481, 5.82, 9.4], [3.024, 6.934, 11.753], [4.364, 3.748, 6.797], [8.53, 5.228, 10.489], [1.694, 6.852, 12.661], [2.082, 4.79, 7.448], [4.171, 7.804, 8.406], [0.012, 1.104, 7.119], [3.153, 9.494, 12.12], [4.382, 6.175, 8.125], [0.307, 8.926, 6.128], [2.952, 1.602, 7.602], [9.425, 1.38, 13.448], [9.582, 8.377, 11.489], [9.346, 5.41, 13.043], [6.266, 1.304, 13.445], [5.263, 8.869, 7.77], [8.198, 2.737, 9.722], [9.847, 9.943, 11.734], [6.665, 4.502, 8.918], [3.933, 8.243, 11.483], [1.797, 2.932, 9.328], [0.81, 10.486, 6.231], [-0.022, 0.256, 12.976], [8.231, 9.89, 6.364], [9.223, 6.364, 16.389], [6.698, 7.302, 11.807], [2.164, 7.389, 14.111], [1.404, 0.892, 12.513], [0.596, 0.721, 8.617], [5.324, 2.298, 12.578], [10.219, 3.49, 11.428], [3.448, 6.298, 5.756], [4.139, 8.991, 5.466], [8.143, 7.973, 12.156], [2.796, 0.527, 11.761], [4.794, 3.511, 13.537], [2.056, 1.378, 8.935], [1.366, 5.257, 12.779], [9.426, 8.167, 9.915], [0.145, 9.701, 14.222], [6.597, 6.9, 10.224], [3.085, 4.882, 15.023], [9.349, 3.884, 10.098], [3.04, 2.258, 15.134], [1.498, 8.148, 5.336], [10.365, 4.466, 8.924], [0.015, 4.33, 12.776], [6.758, 9.815, 5.706], [2.825, 8.132, 7.547], [6.527, 3.052, 9.67], [8.307, 6.558, 8.217], [2.994, 7.885, 5.939], [4.024, 8.289, 9.894], [2.695, 0.563, 10.141], [4.031, 3.552, 14.962], [8.932, 0.849, 6.756], [7.562, 3.538, 13.893], [9.318, 9.075, 5.438], [3.603, 5.219, 7.017], [0.397, 2.699, 7.009], [4.455, 2.186, 7.404], [5.073, 0.924, 6.567], [3.977, 1.518, 12.148], [0.382, 7.573, 12.044], [5.297, 2.321, 8.803], [10.45, 8.149, 7.546], [1.056, 3.74, 8.117], [5.43, 8.267, 12.095], [9.045, 8.014, 8.375], [8.076, 9.159, 7.797], [1.288, 5.743, 23.752], [-0.327, 2.78, 18.558], [8.283, 5.743, 23.749], [8.262, 8.574, 18.578], [3.273, 10.064, 15.204], [3.199, 5.846, 19.742], [1.221, 4.824, 19.966], [6.523, 0.732, 19.629], [8.276, 2.933, 23.808], [1.282, 0.492, 23.758], [-0.466, 1.784, 23.386], [-0.462, 0.531, 21.803], [7.871, 1.667, 14.583], [8.29, 9.622, 22.289], [8.288, 0.494, 23.76], [-0.466, 3.257, 22.0], [3.035, 7.032, 23.384], [8.319, 9.891, 20.164], [8.206, 7.118, 19.998], [4.785, 8.182, 23.812], [6.573, 5.932, 19.656], [4.781, 0.492, 23.745], [1.287, 8.822, 18.46], [6.543, 0.525, 21.802], [1.286, 4.37, 22.281], [9.193, 5.414, 17.754], [3.1, 4.538, 18.268], [0.106, 6.077, 15.61], [4.871, 3.321, 18.248], [4.715, 9.829, 20.115], [8.281, 4.368, 22.283], [6.521, 5.779, 21.802], [-0.662, 5.806, 19.698], [3.13, 0.751, 19.669], [8.499, 0.007, 15.69], [4.778, 4.372, 22.285], [1.288, 2.934, 23.809], [8.255, 4.55, 20.118], [1.285, 8.185, 23.81], [0.834, 0.806, 16.247], [1.32, 9.967, 20.142], [3.011, 2.07, 17.9], [6.54, 8.503, 22.0], [-0.529, 10.078, 18.14], [4.78, 5.74, 23.763], [9.114, 7.979, 16.714], [3.023, 0.523, 21.797], [6.489, 6.023, 12.763], [4.786, 9.614, 22.281], [4.778, 2.933, 23.809], [-0.084, 7.558, 19.053], [3.036, 8.499, 21.992], [4.882, 7.069, 19.844], [3.03, 1.783, 23.378], [8.159, 3.257, 18.088], [3.032, 3.247, 21.984], [4.86, 4.57, 20.122], [6.534, 7.032, 23.386], [-0.462, 8.503, 21.99], [-0.46, 5.78, 21.797], [6.528, 3.253, 21.99], [-0.437, 0.974, 19.689], [-0.462, 7.036, 23.38], [1.287, 9.62, 22.283], [3.04, 5.776, 21.8], [4.826, 8.485, 18.382], [8.243, 1.856, 19.712], [3.103, 10.047, 17.99], [6.531, 1.786, 23.38], [8.29, 8.182, 23.812], [4.2, 7.772, 16.575], [4.771, 1.899, 19.827], [8.536, 2.692, 16.26], [-0.09, 2.471, 15.847], [6.247, 6.014, 16.624], [2.714, 7.53, 18.865], [1.095, 3.754, 16.727], [1.471, 1.981, 19.892], [6.471, 2.039, 18.022], [5.009, 3.584, 16.232], [7.88, 5.966, 15.554], [6.028, 2.912, 11.216], [1.541, 3.322, 18.49], [6.53, 9.755, 18.254], [1.29, 4.723, 15.231], [1.285, 8.586, 16.474], [7.747, 5.239, 13.812], [-0.439, 9.775, 15.949], [6.512, 4.624, 18.099], [2.614, 0.904, 16.257], [6.603, 7.306, 18.05], [0.329, 3.524, 14.165], [2.839, 8.355, 15.507]]}, "run_times": ["melt and quench of 2 cells with the learned potential PET-MAD, 64 runs (165 atoms): 2,270 to 5,485 s each on 4 vCPUs (AMD EPYC, Intel Xeon).", "r²SCAN relaxation, 128 runs (165 atoms): 124 to 843 s each on 16 vCPUs (AMD EPYC, Intel Xeon).", "HSE06 single point, 4 runs (165 atoms): 485 to 1,230 s each on 16 vCPUs (AMD EPYC, Intel Xeon)."]}